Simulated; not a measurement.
{"formula": "CoAsS", "space_group": "Pmn2_1", "property": "point defect", "of": {"defect": "Se on S's site"}, "method": {"name": "HSE06 supercell at one k-point, with the atoms held where r²SCAN left them after a search in PBEsol, and corrected for its size", "program": "VASP 6.6.1, with our DFT code for the band gap and the permittivities, and pydefect 0.10.1 for the correction", "known_error": "This sort of defect wasn't checked systematically, but donors' levels deeper than 0.1 eV were 0.3 eV from measured ones on average, and anion vacancies' 0.5 eV; those tests had no host whose gap r²SCAN closes."}, "notes": ["VASP then ran HSE06 on one of the defect's structures and on the perfect cell, with the atoms held. Those are the states that were stable in r²SCAN or might become so, and the hybrid hasn't tested any other charge. The valence-band top is the perfect cell's highest level, moved by r²SCAN's step from its k-point to the true top, and the gap of 0.8 eV is HSE06's by our DFT code.", "An electron that might trap itself beside it wasn't sought. Only the nearest neighbours are listed, so longer bonds may be left out.", "HSE06 may make the gap of a non-magnetic compound of Co far too wide, as it does pyrite's by over 1 eV, so levels may lie nearer one edge or both than is given."], "caution": "Some of these results are doubtful; see the notes after them.", "structure": {"cell": {"a": 3.467, "b": 4.585, "c": 5.546}, "sites": [["Co", "2a", 0, 0.2388, 0], ["As", "2a", 0, 0.4585, 0.3758], ["S", "2a", 0, 0.0512, 0.6258]], "relaxed_in": "r²SCAN", "starting_structure": "a measured one from the Crystallography Open Database"}, "values": {"host_band_gap_eV": 0.82, "stable_charges": [0], "transition_levels": []}, "ground_state": {"method": "r²SCAN", "program": "our DFT code", "energy_above_hull_meV_per_atom": 0, "magnetic_order": "none"}, "notes_on_the_results": {"notes": ["Charges from +2 to −2 were calculated, in a supercell of 60 atoms whose images lie 10.0 Å apart. There, at one mean-value k-point, away from Γ, VASP relaxed 15 defect structures with PBEsol, and then, with r²SCAN, the best at each charge that the defect held. A relaxation stops, often at its first step in the second functional, once it is predicted to gain under 4 meV more in the first or 8 meV in the second, and that gain is counted. One that runs out of steps may have up to 50 meV left. The size correction (after Kumagai and Oba) uses a static permittivity of 20 to 23 by axis. That permittivity may not be converged.", "The defect is neutral at every Fermi level, with no level found in the gap. No positive state was found to be stable in the gap. No negative state was found to be stable in the gap.", "Counting from the valence-band top, the study from r²SCAN's energies, in the same gap, has no level in the gap.", "At a charge of 0, it has 3 Co at 2.31 to 2.35 Å and 1 As at 2.41 Å, where S had 3 Co at 2.25 to 2.29 Å and 1 As at 2.33 Å.", "In r²SCAN the crystal's bands meet or nearly do, so its step to the valence-band top is rough.", "The remaining notes are on the crystal's structure and ground state.", "The crystal's relaxation began in space group P2_1 with 6 atoms in the primitive cell, and ended within 0.03 Å of the higher symmetry of space group Pmn2_1.", "In r²SCAN, a gap as narrow as this crystal's is often half the real one, or less."]}, "run_times": {"this_property": ["Our DFT code, r²SCAN single point (6 atoms, 96 k-points): 7 s on 4 vCPUs (AMD EPYC).", "Our DFT code, HSE06 single point with band energies (6 atoms, 192 k-points, bands at 5 k-points): 79 s on 16 vCPUs (AMD EPYC).", "Our DFT code, HSE06 single point (6 atoms, 192 k-points): 46 s on 16 vCPUs (AMD EPYC).", "Our DFT code, r²SCAN single point with band energies (6 atoms, 250 k-points, bands at 4 k-points): 9 s on 4 vCPUs (AMD EPYC).", "Our DFT code, r²SCAN DFPT Γ-point phonons, permittivity and Born charges with their ground state (6 atoms, 240 k-points, further k-points of its own for the field's response): 31 s on 16 vCPUs (AMD EPYC).", "pydefect, finite-size charge corrections, 12 runs: 2 s each on 4 vCPUs (AMD EPYC), summing to 24 s.", "Its runs, timed or not, include those on the perfect crystal, and the semilocal search for the defect's structures."]}}